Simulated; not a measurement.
{"formula": "Mg8Ag2In", "space_group": "Imm2", "property": "relaxed structure and formation energy", "method": {"name": "r²SCAN", "program": "dft", "known_error": "On alloys and other crystals with few anions or none in our tests, it missed measured formation enthalpies by 0.05 eV per atom and volumes by 1.5% on average. Its competing phases and elements may have used any of our builds. Put on one zero, their energies agreed within 0.13 meV per atom in nine of ten, but about one magnetic run in fifty ended in another state."}, "notes": ["The hull is built from a list of measured and predicted phases of these elements, in the same method. Most of those were relaxed by a learned potential and then loosely by DFT, which in a few left the potential's cell as it was.", "In our tests the cohesive energies of 22 transition metals missed by 0.4 eV per atom on average, and a compound carries its elements' errors in proportion.", "The states at the Fermi level are averaged over about 0.1 eV.", "A label such as Mg1 counts that element's sites, in the structure's order.", "The formation energy is relative to hcp Mg, fcc Ag and tetragonal In.", "Our list of phases has no other structure of this formula, so none was compared."], "structure": {"cell": {"a": 4.737, "b": 14.146, "c": 6.926}, "sites": [["Mg", "2a", 0, 0, 0], ["Mg", "2b", 0, 0.5, 0.2105], ["Mg", "4d", 0, 0.1647, 0.6858], ["Mg", "4d", 0, 0.2034, 0.1419], ["Mg", "4d", 0, 0.3794, 0.8444], ["Ag", "4d", 0, 0.3404, 0.4419], ["In", "2a", 0, 0, 0.421]], "relaxed_in": "r²SCAN", "before_relaxation": {"source": "a calculated one from the Alexandria database", "space_group": "C2", "cell": {"a": 15.328, "b": 6.782, "c": 4.791, "beta": 107.19}, "sites": [["Mg", "2a", 0, 0, 0], ["Mg", "2b", 0, 0.2818, 0.5], ["Mg", "4c", 0.1188, 0.6524, 0.6199], ["Mg", "4c", 0.1677, 0.3164, 0.1702], ["Mg", "4c", 0.2023, 0.8549, 0.2039], ["Ag", "4c", 0.1602, 0.0601, 0.6644], ["In", "2a", 0, 0.5683, 0]]}}, "values": {"formation_energy_eV_per_atom": -0.099, "energy_above_hull_meV_per_atom": 34, "cohesive_energy_eV_per_atom": 2.08, "band_gap_eV": 0.0, "states_at_fermi_level_per_eV_per_atom": 0.3, "unenhanced_sommerfeld_coefficient_mJ_per_K2_per_mol_of_atoms": 0.72, "density_g_per_cm3": 3.76, "volume_Å3_per_atom": 21.1, "magnetic_order": "none", "dimensions_of_bonding": 3, "is_polar": true, "nearest_neighbours_Å": {"Mg–Ag": 2.77, "Mg–In": 2.92}, "neighbours": {"Mg1": "1 In at 2.92 Å, 6 Mg (2 at 3.04, 2 at 3.10 and 2 at 3.19 Å) and 4 Ag at 3.30 Å", "Mg2": "2 Ag at 2.77 Å (109° apart), 8 Mg (2 at 3.06, 2 at 3.10 and 4 at 3.33 Å) and 2 In at 3.10 Å [distorted cuboctahedron]", "Mg3": "3 Ag (2 at 2.96 and 1 at 3.01 Å), 1 In at 2.96 Å and 9 Mg at 3.03 to 3.40 Å", "Mg4": "3 Ag (2 at 2.81 and 1 at 2.84 Å), 7 Mg at 2.99 to 3.23 Å and 1 In at 3.47 Å", "Mg5": "1 Ag at 2.84 Å, 2 In at 2.97 Å and 8 Mg at 2.99 to 3.41 Å", "Ag": "10 Mg at 2.77 to 3.30 Å", "In": "11 Mg at 2.92 to 3.47 Å"}, "lowest_mixture_of_other_formulas": [{"formula": "Mg26Ag7", "space_group": "Fm-3", "share_of_atoms": 0.5, "formation_energy_eV_per_atom": -0.117, "structure_is_from": "the Materials Project"}, {"formula": "Mg6AgIn2", "space_group": "P-62m", "share_of_atoms": 0.409, "formation_energy_eV_per_atom": -0.145, "structure_is_from": "Alexandria"}, {"formula": "Mg2Ag", "space_group": "Fd-3m", "share_of_atoms": 0.091, "formation_energy_eV_per_atom": -0.16, "structure_is_from": "Alexandria"}], "energy_above_that_mixture_meV_per_atom": 34}, "notes_on_the_results": {"notes": ["DFT reaches this structure both by itself and after a learned potential has taken the relaxation's first steps. No distortion of lower symmetry was looked for, except any that an order of spins or orbitals brings, so the crystal may be unstable against one.", "The crystal's relaxation began in space group C2 with 11 atoms in the primitive cell, and ended within 0.03 Å of the higher symmetry of space group Imm2.", "No moments survive from a start with parallel spins."]}, "run_times": {"relaxation_and_ground_state": ["The learned potential PET-MAD, first guess at the structure, which DFT may not use (11 atoms): 11 s on 4 vCPUs (Intel Xeon).", "r²SCAN single point, 3 runs (11 atoms): from 16 s (135 k-points, light settings) to 26 s (48 k-points, spin-polarised) on 4 vCPUs (AMD EPYC), summing to 67 s.", "r²SCAN single point (11 atoms, 135 k-points, spin-polarised, light settings): 12 s on 16 vCPUs (AMD EPYC).", "r²SCAN relaxation, 3 runs (11 atoms): from 14 s (64 k-points, 7 steps) to 26 s (384 k-points, 4 steps) on 16 vCPUs (AMD EPYC), summing to 62 s.", "r²SCAN single point with band energies (11 atoms, 192 k-points, bands at 286 k-points): 25 s on 16 vCPUs (AMD EPYC).", "Together these used 32 vCPU-minutes."]}}